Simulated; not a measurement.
{"material": "amorphous Si₀.₈Ta₀.₂O₂.₁ on 4H-SiC", "family": "amorphous insulators on GaN and silicon carbide", "design": {"channel": "4H-SiC", "host": "Si", "guest": "Ta", "share": 0.2, "nitrogen": 0}, "what": "one cell of amorphous Si₀.₈Ta₀.₂O₂.₁", "formula": "Ta8O84Si32", "method": "Quenched from the melt with the learned potential PET-MAD, which also gave the vibrations, and relaxed with its cell in r²SCAN (our DFT code). The gap with vibrations is from one snapshot, so its difference from the gap at rest is noisy. A gap is at Γ. It passes over one filled level for every 20 anions, and up to as many empty ones that are spread over fewer than ten atoms. The optical permittivity is from r²SCAN in VASP.", "check_against_measurements": {"summary": "Barriers for holes were compared with 18 photoemission values from three groups, mostly of simple oxides on GaN. A change of insulator within one group's values was 0.63 eV off, against 1.03 eV for predicting no change, but among the metal oxides alone it was hardly better than predicting no change. Barriers for electrons failed the same check (1.6 eV off, no better than no change), and oxynitrides, the interface's own dipole and the other properties are unchecked.", "properties": {"barrier for holes": {"bar": "missed, with an error in a change of 0.63 eV, where 0.5 was allowed and predicting no change gives 1.03", "least_change_taken_as_resolved": "0.65 eV"}}, "failed": {"barrier for electrons": "an error in a change of 1.63 eV, against a bar of 0.50 and 1.60 for predicting no change"}}, "known_limit": "Against 12 measured cases on GaN and SiC, ten of this method's conduction edges were within about 0.8 eV, as often high as low. MgO's was about 3 eV too low, and that of an oxide of Al and Ti 1.5 eV too high. So a change in the barrier for electrons between insulators was no better than predicting none.", "caveats": ["By our own rule, a cell is partly crystallised if its cations' strongest Bragg peak is over half a perfect crystal's. Glassy ones have 0.15 to 0.4 of it, and some lie between.", "The hybrid's gaps of these glasses can miss those of real films by about 2 eV either way. Silica's is 9.9 eV against a measured 8.9 (Afanas'ev and Stesmans, 2000), and MgO's barriers on GaN are 2.3 eV for holes and 0.1 for electrons, against a measured 1.2 and 2.8 (Supardan and colleagues, 2019)."], "quench_ps": 13.8, "partly_crystallised": false, "density_g_cm3": 3.34, "optical_permittivity_zz": 2.48, "gap_ev": {"r2scan": 4.786, "hse06": 6.018, "dielectric_dependent_pbe0": 8.326, "dielectric_dependent_pbe0_with_vibrations": 8.09}, "cations": {"Si": {"anions_around": 4.0, "median_bond_angstrom": 1.622}, "Ta": {"anions_around": 5.25, "median_bond_angstrom": 1.923}}, "largest_force_left_ev_angstrom": 0.035, "structure_from_learned_potential": {"lattice_angstrom": [[12.23, 0.0, 0.0], [0.0, 12.23, 0.0], [0.0, 0.0, 12.23]], "sites_fractional": [["O", 0.8765, 0.7219, 0.8993], ["O", 0.3311, 0.3975, 0.1872], ["O", 0.7987, 0.8549, 0.7577], ["O", 0.0787, 0.5121, 0.4186], ["Si", 0.3416, 0.4707, 0.0766], ["O", 0.0868, 0.8992, 0.4343], ["O", 0.9994, 0.0091, 0.0615], ["Si", 0.7451, 0.8151, 0.6458], ["Si", 0.8679, 0.9935, 0.0628], ["O", 0.8232, 0.7403, 0.5648], ["O", 0.9075, 0.9808, 0.3635], ["O", 0.9295, 0.2316, 0.6421], ["Ta", 0.2192, 0.5251, 0.4787], ["Si", 0.0028, 0.0014, 0.4564], ["O", 0.1186, 0.2934, 0.2261], ["Si", 0.6575, 0.0343, 0.6236], ["O", 0.2111, 0.7756, 0.3004], ["O", 0.3985, 0.3984, 0.9772], ["O", 0.4696, 0.8594, 0.6187], ["Si", 0.2273, 0.9328, 0.8898], ["O", 0.1295, 0.1187, 0.6642], ["O", 0.9278, 0.2559, 0.1225], ["O", 0.4219, 0.1298, 0.6938], ["Si", 0.0101, 0.3439, 0.1733], ["O", 0.0808, 0.109, 0.4508], ["O", 0.801, 0.1084, 0.0539], ["Si", 0.673, 0.3695, 0.2473], ["O", 0.15, 0.6271, 0.5898], ["O", 0.7129, 0.4864, 0.2008], ["O", 0.3405, 0.2225, 0.2921], ["O", 0.719, 0.3272, 0.5885], ["Si", 0.7676, 0.4358, 0.9109], ["Si", 0.1503, 0.1738, 0.5447], ["O", 0.3968, 0.811, 0.4162], ["O", 0.91, 0.3556, 0.4768], ["O", 0.0334, 0.4323, 0.0773], ["Si", 0.9862, 0.333, 0.5824], ["Si", 0.7026, 0.5708, 0.1002], ["O", 0.3718, 0.9991, 0.4943], ["O", 0.0896, 0.2126, 0.8576], ["Si", 0.9047, 0.6218, 0.9788], ["O", 0.5299, 0.9445, 0.9198], ["Ta", 0.1356, 0.5018, 0.7148], ["O", 0.5958, 0.0187, 0.7396], ["O", 0.7773, 0.5063, 0.5492], ["O", 0.0309, 0.6318, 0.0154], ["Ta", 0.4244, 0.1354, 0.5427], ["O", 0.1314, 0.6293, 0.7928], ["Ta", 0.2551, 0.2396, 0.1624], ["O", 0.7615, 0.1084, 0.6542], ["Si", 0.7921, 0.822, 0.8859], ["O", 0.0406, 0.8252, 0.6822], ["Si", 0.0743, 0.1033, 0.7847], ["Si", 0.0969, 0.547, 0.093], ["O", 0.9868, 0.7993, 0.2766], ["O", 0.2778, 0.4038, 0.4065], ["O", 0.5428, 0.362, 0.2578], ["O", 0.4141, 0.7222, 0.228], ["O", 0.4851, 0.7564, 0.8069], ["Si", 0.1257, 0.9947, 0.1017], ["Si", 0.8912, 0.1055, 0.6576], ["O", 0.1648, 0.408, 0.8324], ["O", 0.1991, 0.9191, 0.0199], ["O", 0.8892, 0.5907, 0.3671], ["O", 0.6786, 0.5025, 0.9865], ["Si", 0.701, 0.4432, 0.6532], ["O", 0.8334, 0.9233, 0.1724], ["O", 0.4687, 0.2633, 0.4617], ["O", 0.0015, 0.4407, 0.66], ["O", 0.8799, 0.5068, 0.9151], ["O", 0.106, 0.2991, 0.5434], ["O", 0.2252, 0.5383, 0.0618], ["O", 0.8291, 0.9239, 0.9584], ["Si", 0.1861, 0.2935, 0.8971], ["Si", 0.5317, 0.5623, 0.5268], ["Si", 0.8062, 0.2391, 0.0742], ["O", 0.7183, 0.2739, 0.1678], ["O", 0.4746, 0.4845, 0.4403], ["O", 0.7039, 0.9184, 0.5762], ["O", 0.612, 0.6594, 0.1379], ["O", 0.8219, 0.628, 0.0844], ["O", 0.3806, 0.2062, 0.0699], ["O", 0.7863, 0.7913, 0.3453], ["Si", 0.5117, 0.7485, 0.6773], ["Si", 0.9968, 0.5269, 0.3158], ["O", 0.3359, 0.0067, 0.8655], ["Si", 0.1055, 0.8523, 0.3105], ["Ta", 0.414, 0.351, 0.3491], ["O", 0.5773, 0.0888, 0.5363], ["O", 0.9474, 0.4145, 0.2681], ["O", 0.2772, 0.185, 0.5239], ["O", 0.3042, 0.6231, 0.3988], ["O", 0.9448, 0.0756, 0.7741], ["O", 0.0717, 0.5829, 0.2207], ["O", 0.4739, 0.7672, 0.022], ["O", 0.197, 0.3123, 0.0261], ["O", 0.6296, 0.6323, 0.4567], ["O", 0.2531, 0.4596, 0.6215], ["O", 0.7237, 0.3658, 0.3708], ["O", 0.3054, 0.2453, 0.862], ["Si", 0.3702, 0.8726, 0.5303], ["Si", 0.8769, 0.8752, 0.2873], ["Si", 0.3329, 0.7343, 0.3316], ["O", 0.236, 0.8211, 0.8229], ["Ta", 0.7781, 0.6687, 0.4391], ["O", 0.5034, 0.1974, 0.9009], ["O", 0.1249, 0.001, 0.8451], ["O", 0.7845, 0.3141, 0.9638], ["O", 0.4604, 0.6515, 0.5992], ["O", 0.1868, 0.1095, 0.1172], ["O", 0.9343, 0.0173, 0.568], ["O", 0.2605, 0.8303, 0.5871], ["Si", 0.3996, 0.2664, 0.9551], ["Si", 0.4811, 0.6805, 0.1211], ["O", 0.6434, 0.7343, 0.6702], ["O", 0.7315, 0.4348, 0.7809], ["Si", 0.7828, 0.3825, 0.4843], ["Ta", 0.1643, 0.7595, 0.6938], ["Si", 0.5397, 0.813, 0.9166], ["Ta", 0.4755, 0.0624, 0.8297], ["O", 0.5837, 0.4951, 0.6313], ["O", 0.4319, 0.5647, 0.089], ["O", 0.6695, 0.7815, 0.9189], ["O", 0.1247, 0.9489, 0.2248]]}, "structure_after_r2scan": {"lattice_angstrom": [[12.237, -0.092, 0.143], [-0.092, 12.519, -0.131], [0.143, -0.131, 11.98]], "sites_fractional": [["O", 0.8772, 0.7269, 0.9087], ["O", 0.3333, 0.3989, 0.1846], ["O", 0.8049, 0.8526, 0.7568], ["O", 0.0789, 0.5034, 0.4199], ["Si", 0.3449, 0.469, 0.0722], ["O", 0.0798, 0.8947, 0.4376], ["O", 0.998, 0.0132, 0.0719], ["Si", 0.7485, 0.8188, 0.6429], ["Si", 0.8666, 0.9993, 0.065], ["O", 0.8257, 0.7427, 0.5598], ["O", 0.9054, 0.9777, 0.3666], ["O", 0.9269, 0.2316, 0.6453], ["Ta", 0.2196, 0.5213, 0.4767], ["Si", 0.0012, 0.9984, 0.4588], ["O", 0.1182, 0.3066, 0.2297], ["Si", 0.6576, 0.0315, 0.6194], ["O", 0.2052, 0.7731, 0.2996], ["O", 0.4002, 0.3944, 0.9704], ["O", 0.4683, 0.856, 0.6141], ["Si", 0.2199, 0.9372, 0.8882], ["O", 0.1252, 0.1191, 0.6644], ["O", 0.9346, 0.2591, 0.1182], ["O", 0.4226, 0.122, 0.692], ["Si", 0.0122, 0.3502, 0.1703], ["O", 0.0826, 0.102, 0.4481], ["O", 0.8052, 0.1137, 0.0527], ["Si", 0.6759, 0.3724, 0.2479], ["O", 0.1514, 0.6236, 0.5909], ["O", 0.7104, 0.4926, 0.2126], ["O", 0.3407, 0.2258, 0.2922], ["O", 0.7158, 0.3288, 0.5903], ["Si", 0.7757, 0.4375, 0.9123], ["Si", 0.1503, 0.17, 0.5427], ["O", 0.3908, 0.8063, 0.4135], ["O", 0.9115, 0.3491, 0.4761], ["O", 0.0358, 0.4358, 0.0723], ["Si", 0.9869, 0.3283, 0.5824], ["Si", 0.7045, 0.5704, 0.1071], ["O", 0.3681, 0.9929, 0.4948], ["O", 0.0868, 0.2128, 0.8618], ["Si", 0.9076, 0.6265, 0.9828], ["O", 0.5237, 0.9445, 0.9243], ["Ta", 0.1332, 0.5008, 0.7188], ["O", 0.5933, 0.0115, 0.7372], ["O", 0.782, 0.5027, 0.5506], ["O", 0.0342, 0.6335, 0.0185], ["Ta", 0.4248, 0.1277, 0.5394], ["O", 0.1257, 0.6288, 0.797], ["Ta", 0.2528, 0.2463, 0.1647], ["O", 0.7573, 0.11, 0.6539], ["Si", 0.7956, 0.8245, 0.8881], ["O", 0.0334, 0.817, 0.6816], ["Si", 0.0692, 0.1049, 0.7876], ["Si", 0.1013, 0.5478, 0.0896], ["O", 0.9847, 0.8056, 0.2656], ["O", 0.2806, 0.4003, 0.4094], ["O", 0.5455, 0.3588, 0.2576], ["O", 0.4077, 0.715, 0.223], ["O", 0.4843, 0.7612, 0.8065], ["Si", 0.124, 0.0021, 0.1097], ["Si", 0.887, 0.1087, 0.662], ["O", 0.1617, 0.4067, 0.8338], ["O", 0.1958, 0.9298, 0.0218], ["O", 0.8986, 0.5972, 0.3681], ["O", 0.685, 0.4972, 0.994], ["Si", 0.7021, 0.4446, 0.6549], ["O", 0.8264, 0.9295, 0.1739], ["O", 0.4719, 0.2588, 0.4642], ["O", 0.0027, 0.4358, 0.6605], ["O", 0.884, 0.5146, 0.9136], ["O", 0.1061, 0.2918, 0.5408], ["O", 0.2298, 0.5356, 0.0564], ["O", 0.8322, 0.9287, 0.9578], ["Si", 0.1842, 0.2945, 0.8952], ["Si", 0.5357, 0.56, 0.5303], ["Si", 0.8139, 0.243, 0.069], ["O", 0.724, 0.2833, 0.1617], ["O", 0.475, 0.4808, 0.4463], ["O", 0.7109, 0.9197, 0.5733], ["O", 0.6122, 0.6575, 0.1394], ["O", 0.824, 0.6279, 0.0922], ["O", 0.3738, 0.2071, 0.064], ["O", 0.7846, 0.7897, 0.34], ["Si", 0.512, 0.7511, 0.6741], ["Si", 0.0007, 0.5266, 0.3166], ["O", 0.3316, 0.0056, 0.8604], ["Si", 0.1031, 0.8521, 0.3093], ["Ta", 0.4188, 0.347, 0.3552], ["O", 0.5771, 0.0796, 0.5304], ["O", 0.944, 0.4204, 0.2648], ["O", 0.2785, 0.1785, 0.5227], ["O", 0.2996, 0.619, 0.3915], ["O", 0.9383, 0.0818, 0.7808], ["O", 0.0794, 0.5815, 0.2221], ["O", 0.4771, 0.7645, 0.0232], ["O", 0.1958, 0.3129, 0.0264], ["O", 0.6343, 0.6255, 0.4563], ["O", 0.2509, 0.4602, 0.623], ["O", 0.7266, 0.3625, 0.3709], ["O", 0.3023, 0.2468, 0.8539], ["Si", 0.3666, 0.8692, 0.53], ["Si", 0.874, 0.877, 0.2843], ["Si", 0.3256, 0.7303, 0.3284], ["O", 0.2249, 0.8235, 0.8253], ["Ta", 0.7806, 0.6701, 0.4331], ["O", 0.5009, 0.1953, 0.8949], ["O", 0.1196, 0.0043, 0.8442], ["O", 0.7976, 0.3174, 0.958], ["O", 0.4634, 0.6502, 0.6001], ["O", 0.18, 0.117, 0.1282], ["O", 0.9336, 0.019, 0.5738], ["O", 0.2572, 0.8262, 0.5905], ["Si", 0.3967, 0.2652, 0.9477], ["Si", 0.4825, 0.6757, 0.1176], ["O", 0.6437, 0.7422, 0.6659], ["O", 0.7347, 0.4378, 0.7832], ["Si", 0.7858, 0.3803, 0.4854], ["Ta", 0.1566, 0.7553, 0.6961], ["Si", 0.5402, 0.8164, 0.9176], ["Ta", 0.4743, 0.0578, 0.8307], ["O", 0.5867, 0.4985, 0.6369], ["O", 0.4373, 0.5612, 0.0792], ["O", 0.6701, 0.7892, 0.9186], ["O", 0.1306, 0.9515, 0.2314]]}, "run_times": ["r²SCAN and HSE06 on the channel's crystal in our DFT code (8 atoms): 8 s on 16 vCPUs (Intel Xeon).", "melt, quench and vibrations of the glass with PET-MAD, 6 runs (124 atoms): 1,035 to 2,204 s each on 4 vCPUs (AMD EPYC, Intel Xeon).", "r²SCAN relaxation of the glass in our DFT code, 6 runs (124 atoms): 179 to 843 s each on 16 vCPUs (AMD EPYC).", "levels of the glass in our DFT code, once with HSE06 and twice with dielectric-dependent PBE0, 6 runs (124 atoms): 319 to 1,192 s each on 16 vCPUs (AMD EPYC, Intel Xeon).", "melt and quench of the insulator on the channel with PET-MAD, 10 runs (273 atoms): 682 to 2,113 s each on 16 vCPUs (AMD EPYC, Intel Xeon).", "r²SCAN relaxation of the stack in our DFT code, 10 runs (369 atoms): 154 to 502 s each on 16 vCPUs (AMD EPYC, Intel Xeon)."]}